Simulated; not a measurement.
{"formula": "LaInSn6", "space_group": "P4/mmm", "property": "Bader charges", "method": {"name": "r²SCAN, with Bader's analysis of the density", "program": "our DFT code", "known_error": "In our tests on over 100 crystals, our DFT code's and VASP's mean charges of an element differed by 0.01 e in the median, and by about 0.3 e at most, in perchlorates, where our DFT code's match a calculation with all the electrons."}, "notes": ["A Bader charge is not an oxidation state: in a salt it's usually smaller, and in an alloy it also counts how the atoms share the space.", "Our own script averages the atoms' charges, and gives any maximum of the density on a bond between two like atoms of a non-metal or metalloid to those atoms.", "Electrons between the atoms, as in an electride, count as an atom's unless the density has a maximum there.", "The values leave out spin–orbit coupling.", "The remaining notes are on the crystal's structure and ground state.", "r²SCAN puts grey tin, the reference for Sn, about 0.1 eV per atom too far below white tin, the metal (against the real difference in Mehl et al., arXiv:2010.07168). So a metal's formation energy can be about 0.1 eV too high for each Sn atom, as our fit to measured intermetallics also finds, with a wide scatter. That changes its energy above the hull only where elemental Sn is a competing phase."], "structure": {"cell": {"a": 6.889, "c": 4.605}, "sites": [["La", "1a", 0, 0, 0], ["In", "1c", 0.5, 0.5, 0], ["Sn", "2f", 0, 0.5, 0], ["Sn", "4k", 0.2665, 0.2665, 0.5]], "relaxed_in": "r²SCAN", "starting_structure": "a calculated one from the Alexandria database"}, "values": {"mean_charges_e": {"La": 1.35, "In": 0.21, "Sn": -0.26}, "mean_basin_volumes_Å3": {"La": 24.2, "In": 23.1, "Sn": 28.6}}, "ground_state": {"method": "r²SCAN", "program": "our DFT code", "energy_above_hull_meV_per_atom": 119, "magnetic_order": "none"}, "run_times": {"this_property": ["Our DFT code, r²SCAN single point with Bader charges (8 atoms, 400 k-points): 22 s on 4 vCPUs (AMD EPYC)."]}}